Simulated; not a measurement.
{"formula": "TaNb5W6", "space_group": "Immm", "property": "plasma frequency and Fermi velocity", "method": {"name": "r²SCAN", "program": "The DFT code and BoltzTraP2 26.3.1", "known_error": "In our tests on 28 metals, its plasma frequencies missed the measured ones by 13% in the median and were mostly too high, most of all in the magnets Fe and FeSn, at 1.7 and 2.6 times the measured."}, "notes": ["BoltzTraP2 interpolated the bands from 9786 irreducible k-points. The sums over the Fermi surface are at 300 K, without spin–orbit coupling. The plasma frequency is Drude's, unscreened. All electrons are taken to have one mean free path λ, which isn't calculated. Correlations that make electrons heavier are left out."], "structure": {"cell": {"a": 4.562, "b": 6.453, "c": 13.682}, "sites": [["Ta", "2a", 0, 0, 0], ["Nb", "2d", 0.5, 0, 0.5], ["Nb", "4i", 0, 0, 0.3332], ["Nb", "4j", 0.5, 0, 0.166], ["W", "4h", 0, 0.2496, 0.5], ["W", "8l", 0, 0.2502, 0.1668]], "relaxed_in": "r²SCAN", "starting_structure": "a calculated one from the Alexandria database"}, "values": {"plasma_frequency_eV": 7.66, "rms_fermi_velocity_1e5_m_per_s": 7.82, "resistivity_times_mean_free_path_1e-16_ohm_m2": 7.21, "lowest_plasma_frequency_eV": 7.28, "highest_plasma_frequency_eV": 8.07, "resistivity_times_mean_free_path_along_best_axis_1e-16_ohm_m2": 6.56, "resistivity_times_mean_free_path_along_worst_axis_1e-16_ohm_m2": 7.98}, "ground_state": {"method": "r²SCAN", "program": "dft", "energy_above_hull_meV_per_atom": 24, "magnetic_order": "none"}, "notes_on_the_results": {"notes": ["The plasma frequency is 8.07 eV along b, 7.62 along c and 7.28 along a, with a root mean square of 7.66. On their own k-mesh, these sums have 0.62 states per eV and atom at the Fermi level.", "The resistivity times λ is 6.56 × 10⁻¹⁶ Ω m² along b, 7.22 along c and 7.98 along a, with a harmonic mean of 7.21."]}, "run_times": {"this_property": ["r²SCAN single point with band energies, 22 runs (12 atoms, 240 k-points): from 10 s (bands at 77 k-points) to 41 s (bands at 1,102 k-points) on 16 vCPUs (AMD EPYC), summing to 11 min.", "BoltzTraP2, band interpolation and Boltzmann transport, 4 runs (12 atoms, 14 bands): from 12 s (77 irreducible k-points) to 25 s (454 irreducible k-points) on 4 vCPUs (AMD EPYC), summing to 72 s.", "BoltzTraP2, band interpolation and Boltzmann transport, 2 runs (12 atoms, 14 bands): 38 s (3,306 irreducible k-points) and 5.2 min (9,786 irreducible k-points) on 32 vCPUs (AMD EPYC).", "Together these used 6.2 vCPU-hours."]}}